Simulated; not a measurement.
{"material": "amorphous SiO₂/largely crystalline HfO₂ with an oxide layer of 50% Sm and 50% Ti", "family": "dipole layers between amorphous silica and largely crystalline hafnia", "design": {"dopant": "Ti", "codopant": "Sm", "share": 50}, "added_cations_1e14_per_cm2": {"Sm": 3.63, "Ti": 3.63}, "method": "Learned potentials made this structure. NEP89 quenched the two films, and PET-MAD relaxed them, and then, with every mass set to 25 u, melted the middle of the stack at 5000 K, held it at 3200 K for 4.5 ps, cooled it to 1400 K in 9 ps and then to 100 K, and relaxed it. r²SCAN in our DFT code at 500 eV (PAW, Γ point, dipole correction) then relaxed it for up to 12 steps, towards 0.12 eV/Å. Atoms tagged 0 stayed where the potentials put them, and those tagged 2 moved as one body. The undoped stacks' and crystalline oxides' values were calculated beforehand in our DFT code, with the same PAW files. A threshold shift is the vacuum step of a blank, which is the same stack with a layer of HfO₂, less this stack's. The learned potential is poor for open 4f shells, so it melted Y in place of Sm, and only the DFT relaxation tells the two apart. There Sm is trivalent, with its 4f electrons held in the core, so their levels are left out of the gap.", "check_against_measurements": "This method missed its check: for six elements, differences between mean shifts were 0.32 V off, where 0.25 was allowed and predicting no change gives 0.44. That supports a large change's direction, and not its size. The other quantities are unchecked. No measured shift was compared for Sm. Measured with Ti alone, in other stacks: about +0.25 V for 1 nm of its oxide (Maeng et al., Applied Physics Letters 96, 082905, 2010).", "limits": "There is no silicon channel, gate metal or fixed charge, and the layer was put at the interface by hand. The potentials have no explicit long-range electrostatics. PET-MAD's energies favour large dipoles more than r²SCAN's do, so it probably exaggerates differences between layers. The slab's free faces can set its gap. The melt's height is fixed by an assumed volume for each oxide, which the added thickness mostly repeats.", "note": "This is one small glass. Its step scatters from glass to glass by 0.6 to 1.2 V, depending on the layer, so only the mean of many is a prediction. A state's shares are as our DFT code divides it among the atoms, and another division would give other shares.", "caution": "Some of these results are doubtful; see the notes after them.", "zero_of_the_shifts": "The blank only adds HfO₂ to HfO₂, which should shift nothing, yet its vacuum step lies 0.26 ± 0.05 V from that of the stack with no layer, for an unknown cause. So the zero of these shifts is unsure by about that much, and those from the blank were mostly more negative than the measured ones. This layer's mean shift is negative from the blank and positive from the stack with no layer, so the calculation doesn't show which way it moves a threshold.", "threshold_shift_of_all_cells_V": {"mean": -0.202, "standard_error": 0.065, "cells": 126, "mean_from_the_stack_with_no_layer": 0.062}, "r2SCAN": {"vacuum_step_hafnia_less_silica_eV": -0.035, "slab_gap_eV": 3.073, "highest_filled_state_shares": {"O": 0.95, "Si": 0.02, "Hf": 0.02, "Ti": 0.0, "Sm": 0.01}, "lowest_empty_state_shares": {"O": 0.23, "Si": 0.0, "Hf": 0.04, "Ti": 0.71, "Sm": 0.02}, "threshold_shift_V": -0.419, "largest_force_left_eV_per_angstrom": 0.487, "dopants": {"Sm": {"effective_coordination_number": 5.89, "oxygen_bond_angstrom": 2.334, "share_of_its_oxygens_on_Si": 0.3, "share_of_its_oxygens_on_Hf": 0.74}, "Ti": {"effective_coordination_number": 4.05, "oxygen_bond_angstrom": 1.849, "share_of_its_oxygens_on_Si": 0.06, "share_of_its_oxygens_on_Hf": 0.94}}, "Si_O_Si_bridges": 43, "oxygens_on_one_Si": 10, "O_O_bonds": 0}, "structure_from_the_learned_potentials": {"cell_angstrom": [10.5, 10.5, 30.0], "elements": "O O Si Si Si O O O Si O O Si O O Si O Si O Si Si O O O O O Si O Si O O O O Si O Si Si O O Si O O O O Si O O O O O O Si O O Si O O O O O O Si O Si O Si Si O O O Si Si O O O O O O O Hf O O Hf O Hf O Hf Hf O Hf O Hf Hf O O Hf O O O Hf O O O O O O Hf O O Hf O O Hf O O Hf O Hf O Hf O Hf Hf Hf O Hf O Hf O O O Hf O O O O O O O O O Hf O O Hf O Ti O Ti O O O O O O Ti O Sm O Sm O O Sm O Sm O Ti", "tags": "1110001110011001101110100001111000000010001001111010111100111110101110002211112111212211122112112221222112211121111121111221221112121211221111121111111111111111111111", "positions_angstrom": [[2.336, 2.278, 10.663], [1.981, 4.133, 15.009], [1.024, 6.699, 11.523], [5.177, 0.056, 7.228], [10.236, 8.836, 7.614], [8.065, 0.122, 8.927], [4.35, 5.479, 14.552], [10.416, 1.048, 10.075], [3.599, 2.719, 11.585], [1.141, 4.42, 8.007], [4.697, 5.555, 6.047], [1.655, 4.193, 13.41], [6.846, 6.171, 14.57], [2.021, 5.082, 5.642], [1.091, 3.98, 6.441], [1.957, 7.953, 11.928], [3.691, 0.68, 13.883], [6.965, 6.523, 7.19], [9.343, 10.299, 9.983], [4.811, 4.708, 9.866], [1.25, 6.264, 9.957], [5.476, 10.496, 8.791], [8.165, 6.957, 9.546], [4.266, 1.364, 6.828], [8.49, 2.088, 7.198], [3.159, 6.142, 6.173], [2.283, 10.496, 5.857], [6.082, 10.057, 10.184], [1.302, 5.572, 12.635], [0.463, 3.126, 13.15], [5.315, 5.989, 10.704], [9.384, 10.019, 6.818], [2.674, 8.983, 6.371], [4.204, 9.258, 6.948], [2.622, 1.268, 6.841], [8.585, 3.684, 6.854], [8.774, 4.814, 8.034], [2.877, 6.382, 7.76], [1.595, 1.021, 9.942], [6.706, 0.15, 6.621], [2.934, 7.616, 5.489], [1.292, 8.655, 7.202], [9.298, 7.669, 14.427], [8.154, 0.487, 7.349], [1.854, 2.555, 6.262], [8.464, 9.294, 10.978], [3.22, 4.703, 9.636], [4.21, 1.526, 12.513], [3.073, 3.738, 12.726], [9.471, 7.399, 7.421], [5.341, 6.753, 14.498], [7.084, 4.106, 6.263], [7.372, 7.185, 11.938], [9.359, 3.37, 13.436], [9.124, 3.409, 15.096], [5.632, 8.585, 10.591], [10.009, 3.853, 6.008], [5.543, 4.683, 8.411], [2.118, 10.225, 10.74], [9.97, 7.142, 11.527], [8.568, 7.611, 10.964], [5.04, 7.409, 12.983], [1.653, 9.536, 12.156], [2.164, 1.002, 8.4], [5.791, 7.262, 11.593], [2.068, 5.464, 8.823], [9.055, 4.939, 13.156], [4.889, 3.34, 10.776], [7.959, 4.811, 16.847], [8.352, 6.4, 8.053], [6.032, 5.204, 6.937], [10.206, 9.215, 9.194], [9.356, 3.363, 22.866], [1.851, 10.224, 22.248], [7.544, 8.981, 20.852], [10.28, 5.199, 20.96], [9.712, 1.749, 20.849], [6.947, 0.894, 19.759], [3.293, 8.624, 22.696], [3.308, 1.718, 15.062], [7.651, 4.496, 20.806], [5.382, 2.035, 18.928], [9.935, 8.708, 24.511], [5.894, 3.807, 21.701], [1.881, 1.629, 24.173], [3.062, 1.588, 22.51], [4.138, 3.692, 15.28], [5.018, 5.792, 21.659], [8.698, 5.794, 14.901], [4.11, 3.406, 22.662], [8.668, 1.445, 22.662], [0.626, 0.077, 20.541], [1.744, 4.071, 18.44], [6.792, 4.78, 23.407], [5.966, 10.46, 21.49], [8.466, 2.289, 12.719], [9.747, 7.058, 22.625], [7.194, 7.771, 24.438], [5.918, 6.644, 23.486], [9.782, 0.137, 18.898], [9.862, 10.199, 22.371], [1.486, 3.58, 22.373], [1.962, 8.676, 24.326], [6.831, 2.097, 22.136], [0.074, 9.751, 12.354], [0.608, 6.95, 24.086], [1.705, 6.84, 22.388], [4.943, 3.856, 19.808], [6.001, 7.382, 20.492], [9.802, 3.513, 18.866], [1.874, 5.055, 24.396], [8.285, 5.022, 18.905], [4.33, 4.236, 17.115], [7.346, 6.792, 19.108], [9.756, 10.452, 16.727], [4.63, 1.373, 20.764], [8.701, 5.268, 22.627], [10.356, 10.236, 14.908], [0.911, 3.585, 20.288], [9.923, 6.483, 18.748], [1.004, 6.828, 20.458], [3.005, 5.2, 22.687], [0.493, 3.412, 24.067], [2.848, 8.15, 20.769], [8.364, 8.567, 23.033], [9.877, 1.447, 24.354], [3.533, 8.551, 18.877], [3.532, 1.889, 18.17], [8.828, 1.821, 17.015], [7.361, 10.361, 23.03], [3.595, 4.996, 18.795], [9.898, 5.238, 24.407], [7.724, 10.144, 14.187], [5.378, 8.416, 22.249], [7.402, 6.848, 22.046], [4.594, 6.756, 19.014], [3.923, 6.791, 23.748], [4.289, 0.048, 22.934], [2.445, 5.116, 20.615], [8.008, 9.506, 17.161], [8.597, 1.792, 19.111], [3.869, 9.727, 17.198], [5.187, 9.189, 19.796], [0.669, 10.297, 23.96], [0.1, 8.61, 17.206], [7.329, 2.966, 16.451], [6.162, 3.049, 14.963], [9.329, 9.347, 13.781], [1.832, 1.772, 20.715], [5.09, 0.016, 14.275], [0.979, 1.245, 16.928], [7.154, 3.237, 18.503], [6.15, 1.507, 17.041], [0.112, 8.573, 20.339], [2.622, 0.593, 17.495], [2.078, 10.108, 19.016], [6.656, 1.324, 13.217], [5.182, 7.849, 15.636], [0.395, 3.411, 16.644], [2.543, 10.164, 13.363], [2.074, 6.9, 18.492], [8.727, 8.546, 19.052], [0.007, 5.694, 16.165], [6.037, 9.735, 16.083], [6.459, 0.647, 11.188], [0.543, 6.92, 17.362]]}, "structure_after_r2SCAN": {"cell_angstrom": [10.5, 10.5, 30.0], "elements": "O O Si Si Si O O O Si O O Si O O Si O Si O Si Si O O O O O Si O Si O O O O Si O Si Si O O Si O O O O Si O O O O O O Si O O Si O O O O O O Si O Si O Si Si O O O Si Si O O O O O O O Hf O O Hf O Hf O Hf Hf O Hf O Hf Hf O O Hf O O O Hf O O O O O O Hf O O Hf O O Hf O O Hf O Hf O Hf O Hf Hf Hf O Hf O Hf O O O Hf O O O O O O O O O Hf O O Hf O Ti O Ti O O O O O O Ti O Sm O Sm O O Sm O Sm O Ti", "tags": "1110001110011001101110100001111000000010001001111010111100111110101110002211112111212211122112112221222112211121111121111221221112121211221111121111111111111111111111", "positions_angstrom": [[2.134, 2.52, 10.509], [1.736, 4.279, 14.886], [0.902, 6.858, 11.437], [5.177, 0.056, 7.228], [10.236, 8.836, 7.614], [8.065, 0.122, 8.927], [4.007, 5.657, 14.421], [10.332, 1.184, 9.83], [3.39, 2.901, 11.458], [1.141, 4.42, 8.007], [4.697, 5.555, 6.047], [1.46, 4.381, 13.292], [6.532, 6.259, 14.452], [2.021, 5.082, 5.642], [1.091, 3.98, 6.441], [1.684, 8.201, 11.865], [3.37, 0.825, 13.713], [6.965, 6.523, 7.19], [9.432, 10.295, 10.107], [4.805, 4.756, 9.853], [1.248, 6.316, 9.932], [5.476, 10.496, 8.791], [8.049, 6.879, 9.534], [4.266, 1.364, 6.828], [8.49, 2.088, 7.198], [3.159, 6.142, 6.173], [2.283, 10.496, 5.857], [6.386, 10.06, 10.055], [1.18, 5.821, 12.62], [0.236, 3.38, 12.947], [5.226, 6.076, 10.643], [9.384, 10.019, 6.818], [2.674, 8.983, 6.371], [4.204, 9.258, 6.948], [2.622, 1.268, 6.841], [8.585, 3.684, 6.854], [8.774, 4.814, 8.034], [2.877, 6.382, 7.76], [1.48, 1.2, 9.839], [6.706, 0.15, 6.621], [2.934, 7.616, 5.489], [1.292, 8.655, 7.202], [8.843, 7.977, 14.132], [8.154, 0.487, 7.349], [1.854, 2.555, 6.262], [8.188, 9.265, 10.803], [3.212, 4.711, 9.629], [3.876, 1.632, 12.334], [2.871, 3.913, 12.603], [9.471, 7.399, 7.421], [5.044, 6.892, 14.369], [7.084, 4.106, 6.263], [7.226, 7.192, 11.93], [9.121, 3.66, 13.134], [8.775, 3.706, 14.765], [5.666, 8.661, 10.486], [10.009, 3.853, 6.008], [5.543, 4.683, 8.411], [2.021, 10.44, 10.673], [9.855, 7.289, 11.402], [8.389, 7.585, 10.921], [4.833, 7.551, 12.844], [1.379, 9.775, 11.984], [2.164, 1.002, 8.4], [5.668, 7.382, 11.503], [2.068, 5.464, 8.823], [8.863, 5.24, 12.873], [4.832, 3.417, 10.819], [7.89, 5.053, 16.651], [8.352, 6.4, 8.053], [6.032, 5.204, 6.937], [10.206, 9.215, 9.194], [9.004, 3.688, 22.619], [1.498, 10.548, 22.0], [7.182, 9.303, 20.623], [9.885, 5.542, 20.615], [9.317, 2.011, 20.597], [6.582, 1.186, 19.479], [2.94, 8.948, 22.449], [3.071, 1.868, 14.914], [7.328, 4.773, 20.604], [5.021, 2.387, 18.699], [9.582, 9.032, 24.264], [5.556, 4.128, 21.494], [1.528, 1.953, 23.925], [2.709, 1.912, 22.262], [3.855, 3.875, 15.181], [4.666, 6.12, 21.419], [8.425, 6.028, 14.642], [3.757, 3.73, 22.415], [8.315, 1.769, 22.414], [0.285, 0.404, 20.277], [1.446, 4.394, 18.216], [6.439, 5.104, 23.16], [5.618, 10.782, 21.244], [8.251, 2.594, 12.381], [9.394, 7.382, 22.378], [6.841, 8.095, 24.19], [5.566, 6.968, 23.239], [9.496, 0.474, 18.586], [9.509, 10.523, 22.124], [1.133, 3.904, 22.126], [1.609, 9.0, 24.079], [6.463, 2.395, 21.871], [-0.27, 10.058, 11.827], [0.255, 7.274, 23.839], [1.352, 7.164, 22.14], [4.591, 4.178, 19.613], [5.647, 7.694, 20.253], [9.504, 3.743, 18.662], [1.521, 5.379, 24.148], [8.045, 5.313, 18.757], [4.14, 4.478, 16.989], [7.014, 7.022, 18.914], [9.458, 10.745, 16.368], [4.262, 1.693, 20.503], [8.348, 5.592, 22.38], [10.061, 10.426, 14.52], [0.599, 3.911, 20.039], [9.633, 6.796, 18.41], [0.69, 7.159, 20.192], [2.652, 5.524, 22.44], [0.14, 3.736, 23.82], [2.51, 8.466, 20.52], [8.011, 8.891, 22.785], [9.524, 1.771, 24.107], [3.189, 8.869, 18.637], [3.211, 2.164, 17.868], [8.503, 2.115, 16.726], [7.008, 10.685, 22.783], [3.288, 5.329, 18.578], [9.545, 5.562, 24.16], [7.433, 10.498, 14.031], [5.025, 8.74, 22.002], [7.048, 7.169, 21.8], [4.265, 7.081, 18.775], [3.57, 7.115, 23.5], [3.936, 0.372, 22.687], [2.107, 5.456, 20.373], [7.752, 9.824, 16.867], [8.246, 2.052, 18.853], [3.487, 9.973, 16.917], [4.854, 9.506, 19.517], [0.316, 10.621, 23.713], [-0.14, 8.953, 16.887], [7.018, 3.274, 16.25], [5.842, 3.359, 14.761], [8.901, 9.629, 13.472], [1.473, 2.102, 20.452], [4.758, 0.104, 14.007], [0.644, 1.498, 16.596], [6.846, 3.572, 18.273], [5.844, 1.845, 16.833], [-0.194, 8.898, 20.092], [2.285, 0.87, 17.195], [1.749, 10.439, 18.754], [6.329, 1.7, 12.964], [4.892, 7.992, 15.501], [-0.028, 3.728, 16.45], [2.094, 10.405, 13.288], [1.766, 7.219, 18.229], [8.398, 8.844, 18.783], [-0.227, 6.075, 15.792], [5.692, 9.981, 15.911], [6.503, 0.719, 11.068], [0.271, 7.252, 17.052]]}, "notes_on_the_results": {"known_limit": "Where our DFT code holds a lanthanide's 4f shell in the core, it uses pslibrary's PAW files with an added f projector. That projector was set by agreement with VASP, so a repeat in VASP isn't wholly independent. "}, "run_times": ["melt and quench of 2 cells with the learned potential PET-MAD, 64 runs (166 atoms): 2,433 to 7,972 s each on 4 vCPUs (AMD EPYC, Intel Xeon).", "r²SCAN relaxation in our DFT code, 128 runs (166 atoms): 126 to 1,040 s each on 16 vCPUs (AMD EPYC, Intel Xeon).", "HSE06 single point in our DFT code, 4 runs (166 atoms): 474 to 921 s each on 16 vCPUs (AMD EPYC)."]}